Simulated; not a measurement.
{"fragment": "SiH3", "formula": "SiH3", "covered_by": "Cl*, 10 in the cell, or 8.1 a nm²", "face": "tetragonal MoSi₂(112)", "about": "Part of a network of reactions for the thermal atomic layer deposition of MoSi2 on itself. The slab was cut from the crystal at rev-vdW-DF2's lattice (a = 3.215, c = 7.867 Å), and is 8.3 Å thick, with its lowest 57% of atoms held and Si outermost. In rev-vdW-DF2 it had the lowest surface energy of 19 endings of 9 low-index faces that aren't polar, each in its smallest cell, at chemical potentials midway between those of the film's equilibria with its two neighbouring solids. In rev-vdW-DF2's tests of this slab with Cl, CO and an adatom, a finer k-mesh than the energies' moved an energy of adsorption by up to 0.02 eV (1.8%), a wider cell (where the site was the same) by 0.03 eV (2.3%), and more held layers by 0.09 eV (7.4%), where the percentages are of those energies' mean size. Its outer atoms shift off their symmetric places, in patterns that lie within 0.02 eV a cell of one another. The film is taken to be this form of the crystal, though it may grow in another, or be amorphous.", "method": "Plane-wave PAW DFT in our DFT code. rev-vdW-DF2 made the structures and vibrations, from starts that learned potentials proposed, and r²SCAN+rVV10, optB88-vdW and RPBE are single points on those structures. optB88-vdW is close kin to rev-vdW-DF2, so their agreement shows little. RPBE has no dispersion, so it binds large fragments too weakly, to the slab and to each other. A star marks what is adsorbed. Energies are electronic, with no zero-point energy unless they say so. PET-MAD ran with D3 dispersion. The slab is Mo24Si60, with its lowest 48 atoms held, in a cell of 1.24 nm² by 25 Å, with a dipole correction. Its k-mesh is 2×2 shifted for structures and 3×3 for energies, which are extrapolated from a Gaussian smearing of 0.2 eV. Each energy had a search for lower electronic states. rev-vdW-DF2's also tested for a magnet, and the other methods have spin only where it found one. In a bond or a structure the slab's atoms are marked (s) and the layer's (l), and z is from the slab's highest atom under the layer alone. Atoms count as bonded within 1.22 times the sum of their covalent radii plus 0.1 Å, and hollows of different stacking aren't told apart. Wavenumbers are with the slab held still, so by the reduced mass the stretch of a bond to one of its atoms is too low, by up to about half where that atom is much the lighter. The layer is held still too, so the stretch of a heavy atom's bond to one of its light atoms can be several times too low. The layer's copies are spectators, and whatever the equation names is added to them. Every structure has that same count, which stay whole on the slab but are arranged anew, and its energy is taken against the layer alone, as its own search arranged it, which needn't be the lowest way. What is added can squeeze the spectators into the rest of a small cell, which can cost more than on a wide face at this coverage. Only a metal atom that is added, bare or in a complex, may bond to spectators, and not if one of its ligands is their like. Any other bond to one counts as another species, and so as another step. Whether such a layer would form, or last at a process's temperature, isn't tested here.", "the_layer_alone_in_rev-vdW-DF2": {"copies_by_their_bonds": {"Cl to 1 Si": 7, "Cl to 1 Mo and 1 Si": 3}, "it_rebuilds_the_face": "It moves atoms of the slab by up to about 1.3 Å."}, "known_errors": ["Against 9 binding energies of H, O and small molecules on Ru, Rh and Ir, derived from measurements, the mean absolute error was 0.33 eV (29% of the mean size) in rev-vdW-DF2, 0.49 (43%) in r²SCAN+rVV10, 0.33 (29%) in optB88-vdW and 0.29 (25%) in RPBE. In rev-vdW-DF2, all of them were too strong. RPBE's error is mostly that of NH₃ and two alkanes, which it binds too weakly or not at all. In rev-vdW-DF2, 7 differences between them of over 0.2 eV (0.61 on average) were 25% off, and 100% had the right sign. So rev-vdW-DF2 missed our pass mark (0.2 eV and 25%, with differences under 50% off and 85% right in sign). Trends between faces are barely tested. No measured case had a halogen, a precursor or a large ligand, or was on Mo or a compound.", "That check is of clean faces. Among spectators only two values were checked, water's binding among O on Ru and CO's barrier to burning among O on Rh (with 0.44 of a layer, against the measured 0.5), and the mean absolute error was 0.18 eV (20% of the mean size) in rev-vdW-DF2, 0.33 (37%) in r²SCAN+rVV10, 0.18 (21%) in optB88-vdW and 0.27 (30%) in RPBE. These are too few for a pass.", "A lower arrangement may exist. A fragment that is no step's reactant has seldom had such a start.", "Of 161 random states and tops on covered faces, a search twice as long from another seed found one lower by over 0.1 eV for 29 (18%), by 1.12 eV at most, and only a higher one for 25. It found one for 1 of the 2 that had none.", "In 14 random cases with no spin in the narrower cells, VASP's r²SCAN+rVV10 gave the saddles' heights over their two ends within 0.008 eV of this program's on average (1.0% of their mean size), and 0.04 eV at worst."], "search": "The learned potential PET-MAD relaxed 124 starts, and then 64 changes to the lowest. Some were set aside, as it bonded to a spectator (19 starts); a spectator rose out of contact with the slab (7 starts); one of the slab's atoms left its site (5 starts); it broke up (1 start). Another learned potential relaxed the lowest again. DFT relaxed 5 of the proposed structures.", "reaction": "SiH4(g) → SiH3* + 0.5 H2(g)", "its_energy_eV": {"covered": {"rev-vdW-DF2": 0.2, "r²SCAN+rVV10": 0.25, "optB88-vdW": 0.28, "RPBE": 0.98, "range": "0.78 eV, 182% of their mean size (0.08 eV without RPBE)", "signs": "agree"}, "clean": {"rev-vdW-DF2": -0.78, "r²SCAN+rVV10": -0.85, "optB88-vdW": -0.8, "RPBE": -0.51}}, "rise_from_the_clean_face_eV": {"rev-vdW-DF2": 0.98, "r²SCAN+rVV10": 1.1, "optB88-vdW": 1.09, "RPBE": 1.49, "range": "0.51 eV, 44% of their mean size (0.12 eV without RPBE)", "signs": "agree"}, "in_rev-vdW-DF2": {"bonded": "Si to 1 Mo and 1 Si; H to 1 Si", "bonded_on_the_clean_face": "Si to 1 Si", "bonds_to_the_slab_Å": {"Si1–Si(s)": [2.51], "Si1–Mo(s)": [2.56], "H4–Si(s)": [1.71]}, "own_bonds_Å": {"Si1–H2": 1.48, "Si1–H3": 1.49, "Si1–H4": 1.66}, "bader_charge_e": -0.2, "bader_charges_e": {"Si1": 1.7, "H2": -0.59, "H3": -0.61, "H4": -0.69}, "work_function_eV": {"the_layer_alone": 5.7, "with_it": 5.74}, "wavenumbers_cm-1": "145 203 279 420 484 568 789 881 1241 1464 2150 2222", "to_the_nearest_spectators_Å": ["H2–Cl(l) 2.57", "H4–Cl(l) 2.89", "H3–Cl(l) 3.05"], "structure_Å": "Si1 0.00 0.00 0.55; H2 1.03 -0.31 1.57; H3 -1.21 0.61 1.17; H4 -0.50 -1.58 0.63; Mo(s) 0.58 0.34 -1.92; Si(s) -0.36 -1.91 -1.05; Cl(l) 3.44 -1.17 1.72; Cl(l) -0.96 -4.33 1.37; Cl(l) -4.01 1.79 1.39"}, "notes_on_the_results": {"doubts": ["SiH3*, with the layer, moves an atom of the slab by about 1.77 Å, so it doesn't simply lie on the face as that was cut."]}, "run_times": ["a search for a fragment's layers with the learned potential PET-MAD (102 atoms): 1,778 s on 16 vCPUs (AMD EPYC).", "anneals by molecular dynamics, and relaxations with a learned potential, and not DFT (94 atoms): 93 s on one shared H100.", "relaxations with a learned potential, and not DFT, 2 runs (94 to 98 atoms): 1 s each on one shared H100.", "rev-vdW-DF2 relaxation of a slab in our DFT code, 10 runs (94 to 98 atoms): 45 to 174 s each on 16 vCPUs (AMD EPYC, Intel Xeon).", "rev-vdW-DF2 single point on a slab in our DFT code, with a search for lower electronic states, 4 runs (94 to 98 atoms): 82 to 733 s each on 16 vCPUs (AMD EPYC, Intel Xeon).", "a search for a fragment's poses with the learned potential PET-MAD (88 atoms): 119 s on 16 vCPUs (AMD EPYC).", "a search for a fragment's poses among spectators with the learned potential PET-MAD (98 atoms): 883 s on 16 vCPUs (AMD EPYC).", "r²SCAN+rVV10 single point on a slab in our DFT code, with a search for lower electronic states, 2 runs (94 to 98 atoms): 91 to 161 s each on 16 vCPUs (AMD EPYC).", "optB88-vdW single point on a slab in our DFT code, with a search for lower electronic states, 2 runs (94 to 98 atoms): 32 to 56 s each on 16 vCPUs (AMD EPYC, Intel Xeon).", "RPBE single point on a slab in our DFT code, with a search for lower electronic states, 2 runs (94 to 98 atoms): 29 to 42 s each on 16 vCPUs (AMD EPYC, Intel Xeon).", "rev-vdW-DF2 force constants of an adsorbate by finite differences in our DFT code (98 atoms): 389 s on 16 vCPUs (Intel Xeon)."]}